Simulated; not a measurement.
{"formula": "CaIn6", "space_group": "P4/nbm", "property": "plasma frequency and Fermi velocity", "method": {"name": "r²SCAN", "program": "The DFT code and BoltzTraP2 26.3.1", "known_error": "In our tests on 28 metals, its plasma frequencies missed the measured ones by 13% in the median and were mostly too high, most of all in the magnets Fe and FeSn, at 1.7 and 2.6 times the measured."}, "notes": ["BoltzTraP2 interpolated the bands from 384 irreducible k-points. The sums over the Fermi surface are at 300 K, without spin–orbit coupling. The plasma frequency is Drude's, unscreened. All electrons are taken to have one mean free path λ, which isn't calculated. Correlations that make electrons heavier are left out."], "values": {"plasma_frequency_eV": 4.02, "rms_fermi_velocity_1e5_m_per_s": 6.74, "resistivity_times_mean_free_path_1e-16_ohm_m2": 21.8, "lowest_plasma_frequency_eV": 3.48, "highest_plasma_frequency_eV": 4.26, "resistivity_times_mean_free_path_along_best_axis_1e-16_ohm_m2": 19.4, "resistivity_times_mean_free_path_along_worst_axis_1e-16_ohm_m2": 29.1}, "structure": {"origin_choice": 2, "cell": {"a": 6.682, "c": 8.578}, "sites": [["Ca", "2c", 0.75, 0.25, 0], ["In", "4g", 0.25, 0.25, 0.1622], ["In", "8m", 0.078, 0.922, 0.3531]], "relaxed_in": "r²SCAN", "starting_structure": "a calculated one from the Alexandria database"}, "ground_state": {"method": "r²SCAN", "program": "dft", "energy_above_hull_meV_per_atom": 19, "magnetic_order": "none"}, "notes_on_the_results": {"notes": ["The plasma frequency is 4.26 eV in the ab plane and 3.48 along c, with a root mean square of 4.02. On their own k-mesh, these sums have 0.37 states per eV and atom at the Fermi level.", "The resistivity times λ is 19.4 × 10⁻¹⁶ Ω m² in the ab plane and 29.1 along c, with a harmonic mean of 21.8."]}, "run_times": {"this_property": ["r²SCAN single point with band energies, 7 runs (14 atoms, 108 k-points): from 10 s (bands at 30 k-points) to 37 s (bands at 320 k-points) on 16 vCPUs (AMD EPYC), summing to 2.9 min.", "BoltzTraP2, band interpolation and Boltzmann transport, 4 runs (14 atoms, 10 bands): from 7 s (30 irreducible k-points) to 10 s (160 irreducible k-points) on 4 vCPUs (AMD EPYC), summing to 33 s.", "Together these used 49 vCPU-minutes."]}}